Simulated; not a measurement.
{"formula": "Cu2CdGeTe4", "space_group": "I-42m", "property": "point defect", "of": {"defect": "Cd vacancy"}, "method": {"name": "r²SCAN+rVV10 supercell at one k-point, searched from several starting structures in PBEsol, corrected for its size, and set against HSE06's band edges", "program": "VASP 6.6.1, with our DFT code for the band edges and the permittivity, and pydefect 0.10.1 for the correction", "known_error": "This sort of defect wasn't checked systematically, but donors' levels deeper than 0.1 eV were 0.4 eV from measured ones on average, and anion vacancies' 0.6 eV; formation energies were 0.5 eV off for Schottky and Frenkel pairs, nearly all in halides, and a like calculation of neutral oxygen vacancies was 0.8 eV off."}, "notes": ["Charges from +2 to −2 were calculated, in a supercell of 48 atoms whose images lie 11.4 Å apart. There, at one mean-value k-point, away from Γ, VASP relaxed nine defect structures with PBEsol, and then, with r²SCAN+rVV10, the best at each charge that the defect held. A relaxation stops, often at its first step in the second functional, once it is predicted to gain under 4 meV more in the first or 8 meV in the second, and that gain is counted. One that runs out of steps may have up to 50 meV left. The size correction (after Kumagai and Oba) uses a static permittivity of 13.0 to 13.9 by axis, from our DFT code's perturbation theory with r²SCAN. That functional gives this crystal a direct gap of only 0.22 eV, so the permittivity is a rough one, from a coarse k-mesh that avoids the points of high symmetry.", "At a charge of 0 or above, the vacancy's holes can bond the anions around it in many ways. So further starting structures brought those anions together, or moved one towards the empty site. The most promising new structures, if any, were also relaxed in r²SCAN+rVV10, and count where it finds them clearly lower. A still lower one isn't ruled out.", "The remaining notes are on the crystal's structure and ground state.", "r²SCAN+rVV10 puts Cu's and Ag's filled d levels too high, so such a compound's gap is typically 0.6 to 1.1 eV too narrow, and can close.", "With spin–orbit coupling a gap in r²SCAN+rVV10 is usually too narrow, so it needn't be nearer the real one than the gap without."], "caution": "Some of these results are doubtful; see the notes after them.", "values": {"host_band_gap_eV": 0.68, "stable_charges": [0, -1, -2], "further_charges_may_be_stable": true, "transition_levels": [{"charges": "0/-1", "above_valence_band_eV": 0.04, "below_conduction_band_eV": 0.65, "kind": "shallow acceptor"}, {"charges": "-1/-2", "above_valence_band_eV": 0.15, "below_conduction_band_eV": 0.53, "kind": "shallow acceptor"}], "formation_energy_with_fermi_level_at_valence_band_top_eV": {"0": 1.18, "-1": 1.22, "-2": 1.37}, "formation_energy_with_fermi_level_in_mid_gap_eV": 0.69, "growth_for_these_energies": {"favours_the_defect": "most", "chemical_potentials_from_elements_at_0_K_eV": {"Cd": -1.03}, "in_equilibrium_with": ["the phases into which the crystal would decompose, in its place", "elemental Te", "solid CdTe from the Materials Project"]}, "opposite_growth": {"chemical_potentials_from_elements_at_0_K_eV": {"Cd": -0.9}, "in_equilibrium_with": ["the phases into which the crystal would decompose, in its place", "elemental Ge", "solid CdTe from the Materials Project", "solid GeTe from Alexandria"], "adds_to_formation_energy_eV": 0.14}}, "structure": {"cell": {"a": 6.151, "c": 11.914}, "sites": [["Cu", "4d", 0, 0.5, 0.25], ["Cd", "2a", 0, 0, 0], ["Ge", "2b", 0, 0, 0.5], ["Te", "8i", 0.2359, 0.2359, 0.3623]], "relaxed_in": "r²SCAN+rVV10", "starting_structure": "a calculated one from the Materials Project"}, "ground_state": {"method": "r²SCAN+rVV10", "program": "our DFT code", "energy_above_hull_meV_per_atom": 13, "magnetic_order": "none"}, "notes_on_the_results": {"notes": ["Aligned by the mean electrostatic potential, HSE06's valence-band top lies 0.39 eV below r²SCAN+rVV10's, and its conduction-band bottom 0.13 eV above r²SCAN+rVV10's, whose gap is 0.16 eV with the supercell's settings. Spin–orbit coupling is left out, and may narrow that gap by up to a few tenths of an eV. Unless it is said below, a deep level stays put while those edges move, so its depth changes by that edge's shift.", "The level (0/−1) is shallow: no deeper state of its hole was found by a search that began in PBEsol, and a hydrogen-like model with a calculated band mass of 0.49 free-electron masses binds it by roughly 0.037 eV. The level (−1/−2) is shallow: no deeper state of its hole was found by a search that began in PBEsol, and a hydrogen-like model with a calculated band mass of 0.49 free-electron masses binds it by roughly 0.15 eV.", "At a charge of −2, its 4 nearest Te (at first 2.82 Å away) move about 0.25 Å inwards.", "These energies put the crystal 13 meV per atom above its competing phases of other formulas, which is within the functional's error, so it is taken as level with them, which narrows the chemical potentials' range or fixes them.", "With the Fermi level at the conduction-band bottom, Cu on Cd's site and a distant vacancy of Cu together cost 0.6 eV less, so there this vacancy may turn into such a pair."]}, "run_times": {"this_property": ["Our DFT code, r²SCAN single point, 2 runs (8 atoms): 18 s (75 k-points) and 19 s (200 k-points) on 4 vCPUs (Intel Xeon).", "Our DFT code, r²SCAN single point with band energies, 5 runs (8 atoms): from 10 s (5×5×5 k-mesh, bands at 7 k-points) to 24 s (75 k-points, bands at 4 k-points) on 4 vCPUs, summing to 88 s.", "Our DFT code, HSE06 single point with band energies, 2 runs (8 atoms, 75 k-points): 49 s (bands at 3 k-points) and 61 s (bands at 1 k-point) on 16 vCPUs.", "Our DFT code, HSE06 single point (8 atoms, 75 k-points): 29 s on 16 vCPUs (AMD EPYC).", "Our DFT code, r²SCAN DFPT permittivity and Born charges with their ground state (8 atoms, 32 k-points): 5.6 min on 4 vCPUs (AMD EPYC 9R45).", "Our DFT code, r²SCAN DFPT Γ-point phonons with their ground state (8 atoms, 32 k-points): 66 min on 4 vCPUs (AMD EPYC 7R43).", "pydefect, finite-size charge corrections, 5 runs: 2 s each on 4 vCPUs (Intel Xeon), summing to 10 s.", "Its runs, timed or not, include those on the perfect crystal, and any on an element, but not those behind its hull of competing phases."]}}